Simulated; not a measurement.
{"formula": "Ba3ZnIr2O9", "space_group": "P6_3/mmc", "property": "Mössbauer parameters", "of": {"nucleus": "193Ir"}, "method": {"name": "r²SCAN", "program": "dft", "known_error": "These runs use the DFT code's usual PAW data, as the ground state did."}, "notes": ["The hyperfine field rests on the calculated magnetic order, leaves out its orbital and dipolar parts, which can be as large, and isn't given as a value. It has hardly been tested at this nucleus, and may be several times off.", "Spin–orbit coupling is left out, which can move the gradients at and beside Ir. In our tests it moved some heavy elements' by next to nothing, and Bi's in Bi₂Se₃ by over half.", "The gradients are those of the magnetic state, whose order, uneven filling of the orbitals or slight distortion can give a site a gradient or an asymmetry that the structure's symmetry forbids.", "The gradient at Ir depends on how its open d shell is filled, which spin–orbit coupling, left out here, can change. In our tests on four salts of Fe with nearly degenerate d orbitals, the splittings were mostly 1.6 to 3 times too large.", "The remaining notes are on the crystal's structure and ground state.", "The magnetic orders were compared without spin–orbit coupling, which is strong on Ir, and can change which is lowest.", "r²SCAN can choose the wrong magnetic order, or give one to a crystal that really has none."], "caution": "The crystal's structure or ground state is in some doubt; see the notes after the results.", "structure": {"cell": {"a": 5.764, "c": 14.219}, "sites": [["Ba", "2b", 0, 0, 0.25], ["Ba", "4f", "1/3", "2/3", 0.0837], ["Zn", "2a", 0, 0, 0], ["Ir", "4f", "1/3", "2/3", 0.6607], ["O", "6h", 0.51, 0.02, 0.25], ["O", "12k", 0.1729, 0.3458, 0.5835]], "relaxed_in": "r²SCAN", "starting_structure": "a calculated one from the Materials Project"}, "values": {"sites": {"Ir": {"isomer_shift_mm_per_s": -0.1, "quadrupole_splitting_mm_per_s": 3.18, "Vzz_1e21_V_per_m2": 20.6, "asymmetry": 0.02, "Vzz_axis": "along c", "contact_hyperfine_field_T": null}}}, "ground_state": {"method": "r²SCAN", "program": "dft", "energy_above_hull_meV_per_atom": 9, "magnetic_order": "antiferromagnetic"}, "notes_on_the_results": {"notes": ["The parameters are for atoms at rest. Velocities are for the γ ray of 73 keV. The splitting has the sign of eQVzz, for the ground level's tabulated quadrupole moment Q of +751 mb (Stone, IAEA, INDC(NDS)-0833, 2021).", "At Ir the calculation gives a contact hyperfine field of size 23.0 T.", "By Löwdin's projections in the DFT code, Ir's d orbitals hold 6.85 electrons, and dxy + dx²−y² − (dxz + dyz)/2 − dz² is +0.27, with z along the axis of Vzz. These counts move charge from anions to cations, so they compare only between sites with like neighbours, and to about 0.03 electron. A positive imbalance makes Vzz more positive, but uneven p orbitals, which aren't counted, often outweigh it.", "The isomer shift is against Ir metal, from the density at the nucleus by a straight line that is fitted to the measured shifts of 7 sites. So few sites make the known error itself unsure, and five of them are complex ions, which we calculated in salts of our own choice.", "The remaining notes are on the crystal's structure and ground state.", "Without a U, the gap in r²SCAN of a compound with moments on an open d shell can be several times too narrow.", "By the formula's charges, its Ir has four 5d electrons, and in an octahedron spin–orbit coupling usually leaves such an ion with no moment (J = 0). So the real crystal may well have no moments on Ir, and no order of them. In our tests K₂OsBr₆ and Ba₂YIrO₆ kept their moments even with the coupling, though both are really non-magnetic (Warzanowski et al., doi:10.1103/PhysRevB.108.125120, 2023; and Hammerath et al., arXiv:1707.06027, 2017).", "We don't give the band gap with spin–orbit coupling, which is in doubt."]}, "run_times": {"this_property": ["r²SCAN single point with electric field gradients (60 atoms, 126 k-points, spin-polarised): 1.8 min on 16 vCPUs (Intel Xeon).", "r²SCAN single point with electric field gradients on a coarser k-mesh as a check (60 atoms, 60 k-points, spin-polarised): 70 s on 16 vCPUs (Intel Xeon).", "r²SCAN single point (60 atoms, 200 k-points, spin-polarised): 14 min on 16 vCPUs (AMD EPYC).", "Together these used 4.4 vCPU-hours."]}}